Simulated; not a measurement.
{"formula": "Sr8Fe8O23", "space_group": "I4/mmm", "property": "Bader charges", "method": {"name": "r²SCAN+U (U = 2.5 eV on Fe), with Bader's analysis of the density", "program": "our DFT code", "known_error": "In our tests on over 100 crystals, our DFT code's and VASP's mean charges of an element differed by 0.01 e in the median, and by about 0.3 e at most, in perchlorates, where our DFT code's match a calculation with all the electrons."}, "notes": ["Sites are numbered by element in the order of the structure's list, and are given only where an element's atoms differ by 0.05 e or more.", "A Bader charge is not an oxidation state: in a salt it's usually smaller, and in an alloy it also counts how the atoms share the space.", "Our own script averages the atoms' charges, and gives any maximum of the density on a bond between two like atoms of a non-metal or metalloid to those atoms.", "Electrons between the atoms, as in an electride, count as an atom's unless the density has a maximum there.", "The remaining notes are on the crystal's structure and ground state.", "r²SCAN+U can choose the wrong magnetic order, or give one to a crystal that really has none."], "caution": "The crystal's structure or ground state is in some doubt; see the notes after the results.", "structure": {"cell": {"a": 10.93, "c": 7.701}, "sites": [["Sr", "8i", 0.2516, 0, 0], ["Sr", "8j", 0.2416, 0.5, 0], ["Fe", "4d", 0, 0.5, 0.25], ["Fe", "4e", 0, 0, 0.2453], ["Fe", "8f", 0.25, 0.25, 0.25], ["O", "2a", 0, 0, 0], ["O", "4c", 0, 0.5, 0], ["O", "8h", 0.2382, 0.2382, 0], ["O", "16k", 0.1241, 0.6241, 0.25], ["O", "16m", 0.119, 0.119, 0.2791]], "relaxed_in": "r²SCAN+U (U = 2.5 eV on Fe)", "starting_structure": "a measured one from the Crystallography Open Database"}, "values": {"mean_charges_e": {"Sr": 1.63, "Fe": 1.93, "O": -1.24}, "charges_of_unlike_sites_e": {"Fe1": 1.97, "Fe2": 1.84, "Fe3": 1.95}, "mean_basin_volumes_Å3": {"Sr": 15.2, "Fe": 7.2, "O": 12.2}}, "ground_state": {"method": "r²SCAN+U", "program": "our DFT code", "energy_above_hull_meV_per_atom": 2, "magnetic_order": "ferrimagnetic", "kind_of_order_is_decided_in_this_method": false}, "notes_on_the_results": {"notes": ["The remaining notes are on the crystal's structure and ground state.", "The magnetic order is undecided, since the states that were compared may fill their orbitals differently.", "The Fe ions lie on a symmetry axis and, by a rough count from the net moment, may have their d level partly filled, and no run started from a Jahn–Teller distortion that alternates from ion to ion. So r²SCAN+U could have missed a gap that needs such a distortion, or an order of the orbitals or charges.", "In its magnetic order, a distortion shifts atoms by up to 0.02 Å, which is averaged out in the structure that is given.", "The crystal comes out as a metal with its U, which suits insulators: a U favours moments, and an order of charges or orbitals that would open a gap can be missed."]}, "run_times": {"this_property": ["Our DFT code, r²SCAN+U single point with Bader charges (39 atoms, 256 k-points, spin-polarised): 3.9 min on 16 vCPUs (AMD EPYC)."]}}